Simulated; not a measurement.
{"formula": "BaSrPdAu", "space_group": "F-43m", "property": "Mössbauer parameters", "of": {"nucleus": "197Au"}, "method": {"name": "r²SCAN", "program": "dft", "known_error": "In our tests on ten salts, and no alloy, its splittings missed the measured ones by 0.4 mm/s on average, and by as much where they were small."}, "notes": ["The parameters are for atoms at rest. They are calculated with harder PAW data than usual. Velocities are for the γ ray of 77.3 keV.", "The line was fitted to shifts from −1.47 to +2.45 mm/s, so one outside that range may be further off.", "The values leave out spin–orbit coupling."], "values": {"sites": {"Au": {"isomer_shift_mm_per_s": null, "quadrupole_splitting_mm_per_s": 0}}}, "structure": {"cell": {"a": 7.701}, "sites": [["Ba", "4a", 0, 0, 0], ["Sr", "4b", 0.5, 0.5, 0.5], ["Pd", "4c", 0.25, 0.25, 0.25], ["Au", "4d", 0.75, 0.75, 0.75]], "relaxed_in": "r²SCAN", "starting_structure": "a calculated one from the Alexandria database"}, "ground_state": {"method": "r²SCAN", "program": "dft", "energy_above_hull_meV_per_atom": 79, "magnetic_order": "none"}, "notes_on_the_results": {"notes": ["At Au the isomer shift comes out as +7.60 mm/s.", "By Löwdin's projections, Au's d orbitals hold 9.71 electrons. These counts move charge from anions to cations, so they compare only between sites with like neighbours, and to about 0.03 electron.", "The isomer shift is against a source in Pt, from the density at the nucleus by a straight line that is fitted to the measured shifts of 12 sites. It misses those by nearly a fifth of their range, so the shift isn't given as a value."]}, "run_times": {"this_property": ["r²SCAN single point with electric field gradients, 2 runs (4 atoms, 800 eV cutoff): 44 s (15×15×15 k-mesh) and 81 s (21×21×21 k-mesh) on 4 vCPUs (Intel Xeon).", "r²SCAN single point (4 atoms, 12×12×12 k-mesh): 22 s on 4 vCPUs (Intel Xeon).", "Together these used 9.8 vCPU-minutes."]}}